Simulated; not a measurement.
{"material": "amorphous SiO₂/largely crystalline HfO₂ with an oxide layer of 50% Be and 50% V, at 10.9×10¹⁴ cations/cm²", "family": "thinner and thicker dipole layers between amorphous silica and largely crystalline hafnia", "design": {"dopant": "V", "codopant": "Be", "share": 50, "cations": 12}, "added_cations_1e14_per_cm2": {"Be": 5.44, "V": 5.44}, "method": "Learned potentials made this structure. NEP89 quenched the two films, and PET-MAD relaxed them, and then, with every mass set to 25 u, melted the middle of the stack at 5000 K, held it at 3200 K for 4.5 ps, cooled it to 1400 K in 9 ps and then to 100 K, and relaxed it. r²SCAN at 500 eV (PAW, Γ point, dipole correction) then relaxed it for up to 12 steps, towards 0.12 eV/Å. Atoms tagged 0 stayed where the potentials put them, and those tagged 2 moved as one body. The undoped stacks' and crystalline oxides' values were calculated beforehand in the DFT code, with the same PAW files. A threshold shift is the vacuum step of a blank, which is the same stack with a layer of HfO₂, less this stack's. The blank's layer has as many cations as this one. What HSE06 adds to the blank is taken from a blank with eight. No cell was tested for whether bonds still join the silica to the hafnia.", "check_against_measurements": "At this dose the method failed its check. With La, Al and Y, mean shifts from the blank were 0.37 V off, where predicting no shift gives 0.29, though the three came out in the measured order. From the stack with no layer, which wasn't the check's zero, they were 0.20 V off. The measured values were interpolated or scaled from other doses, and the other elements and quantities are unchecked at this one. No measured shift was compared for Be. No measured shift was compared for V.", "limits": "There is no silicon channel, gate metal or fixed charge, and the layer was put at the interface by hand. The potentials have no explicit long-range electrostatics. PET-MAD's energies favour large dipoles more than r²SCAN's do, so it probably exaggerates differences between layers. The slab's free faces can set its gap. The melt's height is fixed by an assumed volume for each oxide, which the added thickness mostly repeats.", "note": "This is one small glass. Its step scatters from glass to glass by 0.6 to 1.2 V, depending on the layer, so only the mean of many is a prediction. A state's shares are as the DFT code divides it among the atoms, and another division would give other shares.", "zero_of_the_shifts": "The blank only adds HfO₂ to HfO₂, which should shift nothing, yet its vacuum step lies 0.41 ± 0.05 V from that of the stack with no layer, for an unknown cause. So the zero of these shifts is unsure by about that much, and those from the blank were mostly more negative than the measured ones. This layer's mean shift is negative from the blank and positive from the stack with no layer, so the calculation doesn't show which way it moves a threshold.", "threshold_shift_of_all_cells_V": {"mean": -0.042, "standard_error": 0.078, "cells": 124, "mean_from_the_stack_with_no_layer": 0.357}, "r2SCAN": {"vacuum_step_hafnia_less_silica_eV": -1.468, "slab_gap_eV": 2.076, "highest_filled_state_shares": {"O": 0.93, "Si": 0.03, "Hf": 0.0, "V": 0.01, "Be": 0.03}, "lowest_empty_state_shares": {"O": 0.26, "Si": 0.0, "Hf": 0.01, "V": 0.72, "Be": 0.01}, "threshold_shift_V": -0.378, "largest_force_left_eV_per_angstrom": 0.083, "dopants": {"Be": {"effective_coordination_number": 2.93, "oxygen_bond_angstrom": 1.556, "share_of_its_oxygens_on_Si": 0.39, "share_of_its_oxygens_on_Hf": 0.33}, "V": {"effective_coordination_number": 3.91, "oxygen_bond_angstrom": 1.716, "share_of_its_oxygens_on_Si": 0.23, "share_of_its_oxygens_on_Hf": 0.45}}, "Si_O_Si_bridges": 42, "oxygens_on_one_Si": 12, "O_O_bonds": 0}, "structure_from_the_learned_potentials": {"cell_angstrom": [10.5, 10.5, 30.0], "elements": "O O Si O O O O Si Si O O Si O O O Si O O Si Si Si O O Si O O O Si O O Si Si O O O O O Si Si O O O Si Si O O Si O O Si O O O O O O O O O Si O Si Si O O O O Si Si O O Si O Hf O Hf O Hf Hf O O Hf Hf O O O O Hf O O O O O O O Hf O Hf O Hf O Hf O O Hf O O Hf O O O Hf O Hf O O O O O Hf O O O Hf O O O O Hf Hf O Hf Hf Hf O O O Hf O O O O O Hf V O O O O Be O O O O V V V O Be O Be Be O O O O Be V O O O O O Be O O V", "tags": "011101000101001110010010000011001100010010101110111010100001101011110111112211121121222211222112111112122111222222221111121112121221121222211222111111111111111111111111111111111", "positions_angstrom": [[2.293, 9.936, 7.194], [7.53, 0.293, 10.235], [7.168, 7.332, 11.895], [3.149, 4.532, 11.12], [10.026, 10.475, 7.399], [4.378, 1.466, 14.928], [7.614, 9.796, 6.09], [3.198, 8.731, 6.6], [0.568, 2.601, 8.667], [5.513, 7.67, 11.866], [9.346, 1.275, 5.302], [3.571, 1.287, 10.914], [1.461, 1.271, 8.675], [9.196, 4.045, 5.434], [8.163, 2.496, 11.475], [6.816, 5.776, 9.65], [5.451, 5.476, 10.504], [6.15, 9.936, 8.246], [1.002, 10.329, 8.094], [8.861, 3.586, 10.516], [3.392, 6.002, 7.476], [3.493, 7.612, 7.752], [8.148, 8.492, 12.408], [0.441, 7.893, 5.799], [5.853, 1.203, 6.284], [0.282, 7.858, 7.441], [1.754, 5.787, 7.542], [6.083, 5.442, 6.741], [7.861, 0.462, 12.88], [4.898, 0.414, 10.54], [0.398, 6.431, 8.251], [9.341, 2.633, 6.223], [7.771, 4.473, 9.705], [3.568, 2.405, 9.752], [2.081, 8.043, 5.528], [0.166, 2.857, 7.125], [4.703, 9.292, 6.118], [3.058, 3.93, 9.618], [6.062, 10.117, 6.63], [10.09, 9.16, 5.218], [7.301, 6.024, 12.762], [6.029, 2.026, 8.745], [0.154, 4.722, 12.794], [9.2, 10.286, 5.994], [0.799, 9.458, 9.421], [1.484, 3.798, 9.236], [0.846, 10.042, 10.922], [9.614, 5.577, 7.656], [10.013, 0.427, 11.268], [8.382, 4.141, 14.949], [9.702, 2.64, 9.502], [6.267, 6.156, 8.184], [1.637, 8.835, 15.078], [4.55, 5.86, 6.275], [2.258, 0.346, 11.088], [10.116, 6.56, 5.288], [7.469, 5.895, 5.968], [5.995, 3.833, 6.745], [8.076, 2.392, 7.203], [6.133, 0.544, 9.459], [3.574, 2.144, 12.35], [9.087, 5.544, 6.079], [8.436, 0.902, 11.434], [3.85, 4.76, 8.446], [0.876, 8.654, 11.756], [0.724, 6.235, 12.534], [7.532, 7.061, 10.321], [1.251, 7.129, 11.309], [6.465, 2.39, 7.227], [9.838, 4.473, 11.403], [0.612, 6.659, 9.844], [8.291, 9.584, 13.59], [6.413, 4.56, 20.977], [8.152, 0.688, 20.593], [4.69, 0.406, 22.772], [8.182, 1.667, 24.351], [10.465, 8.418, 17.258], [1.142, 6.008, 20.662], [1.554, 1.593, 17.675], [6.428, 2.818, 24.78], [3.126, 1.74, 20.95], [6.48, 8.439, 19.581], [9.928, 4.253, 23.249], [9.922, 1.828, 20.871], [4.69, 5.655, 22.767], [9.935, 0.377, 24.725], [1.179, 0.411, 22.768], [4.684, 6.915, 24.348], [9.795, 7.113, 20.675], [4.457, 3.615, 19.568], [9.938, 8.068, 24.778], [8.186, 8.383, 22.965], [4.687, 8.382, 22.96], [6.488, 9.806, 21.166], [6.556, 7.397, 16.578], [4.683, 1.667, 24.351], [1.508, 2.562, 19.459], [4.54, 5.506, 20.517], [0.389, 0.831, 16.007], [6.445, 3.247, 19.06], [10.267, 2.598, 17.541], [1.18, 1.668, 24.35], [0.935, 10.494, 18.913], [1.179, 3.135, 22.959], [1.182, 6.918, 24.345], [2.861, 9.722, 21.046], [8.388, 5.236, 16.264], [9.817, 3.269, 19.405], [6.439, 0.377, 24.723], [4.682, 3.129, 22.956], [2.932, 5.626, 24.71], [9.935, 9.505, 23.252], [8.178, 5.661, 22.768], [2.931, 4.248, 23.246], [8.18, 3.134, 22.961], [1.174, 5.658, 22.765], [4.706, 5.48, 13.13], [2.723, 4.447, 21.092], [4.881, 7.154, 19.267], [10.018, 8.692, 19.368], [3.023, 6.905, 20.994], [2.932, 8.065, 24.776], [8.178, 2.039, 19.084], [4.715, 0.554, 20.736], [9.968, 4.572, 21.112], [6.433, 5.626, 24.724], [8.18, 9.679, 19.194], [6.432, 8.067, 24.782], [3.223, 8.318, 19.537], [6.438, 9.501, 23.254], [8.19, 0.41, 22.77], [1.227, 0.837, 20.745], [8.156, 5.863, 20.647], [6.431, 4.252, 23.251], [6.279, 1.765, 20.566], [9.93, 2.819, 24.778], [2.932, 0.376, 24.719], [8.184, 6.915, 24.352], [2.931, 2.817, 24.776], [5.604, 9.954, 16.46], [10.042, 9.817, 21.068], [1.185, 8.385, 22.954], [9.929, 5.627, 24.72], [2.936, 9.501, 23.251], [1.874, 4.995, 17.624], [2.898, 7.088, 11.27], [2.753, 8.428, 17.459], [3.081, 5.579, 18.554], [4.802, 9.704, 19.253], [6.572, 8.847, 15.947], [1.99, 0.687, 13.833], [7.589, 9.198, 14.925], [8.76, 2.638, 15.355], [1.506, 6.217, 16.359], [7.302, 6.072, 17.336], [1.428, 7.947, 16.592], [4.864, 0.979, 16.506], [7.957, 7.067, 18.759], [3.397, 1.465, 13.765], [6.88, 4.168, 14.421], [3.048, 3.138, 20.212], [6.308, 5.159, 13.485], [0.586, 4.999, 18.828], [8.215, 4.512, 19.1], [1.396, 3.713, 12.987], [6.689, 7.173, 21.042], [9.729, 2.041, 16.241], [4.432, 6.279, 11.687], [9.63, 4.701, 14.041], [9.919, 9.855, 13.872], [6.097, 5.013, 17.804], [1.287, 7.677, 19.418], [5.773, 2.084, 17.454], [2.701, 3.57, 12.269], [2.273, 3.488, 16.989], [3.344, 0.804, 17.333], [0.846, 10.323, 14.66]]}, "structure_after_r2SCAN": {"cell_angstrom": [10.5, 10.5, 30.0], "elements": "O O Si O O O O Si Si O O Si O O O Si O O Si Si Si O O Si O O O Si O O Si Si O O O O O Si Si O O O Si Si O O Si O O Si O O O O O O O O O Si O Si Si O O O O Si Si O O Si O Hf O Hf O Hf Hf O O Hf Hf O O O O Hf O O O O O O O Hf O Hf O Hf O Hf O O Hf O O Hf O O O Hf O Hf O O O O O Hf O O O Hf O O O O Hf Hf O Hf Hf Hf O O O Hf O O O O O Hf V O O O O Be O O O O V V V O Be O Be Be O O O O Be V O O O O O Be O O V", "tags": "011101000101001110010010000011001100010010101110111010100001101011110111112211121121222211222112111112122111222222221111121112121221121222211222111111111111111111111111111111111", "positions_angstrom": [[2.293, 9.936, 7.194], [7.509, 0.272, 10.269], [7.195, 7.235, 11.902], [3.165, 4.491, 11.139], [10.026, 10.475, 7.399], [4.377, 1.285, 14.951], [7.614, 9.796, 6.09], [3.198, 8.731, 6.6], [0.568, 2.601, 8.667], [5.546, 7.586, 11.872], [9.346, 1.275, 5.302], [3.561, 1.254, 10.918], [1.461, 1.271, 8.675], [9.196, 4.045, 5.434], [8.18, 2.435, 11.512], [6.818, 5.716, 9.639], [5.46, 5.418, 10.506], [6.15, 9.936, 8.246], [1.002, 10.329, 8.094], [8.846, 3.527, 10.527], [3.392, 6.002, 7.476], [3.493, 7.612, 7.752], [8.169, 8.403, 12.401], [0.441, 7.893, 5.799], [5.853, 1.203, 6.284], [0.282, 7.858, 7.441], [1.754, 5.787, 7.542], [6.083, 5.442, 6.741], [7.892, 0.355, 12.932], [4.888, 0.391, 10.53], [0.398, 6.431, 8.251], [9.341, 2.633, 6.223], [7.749, 4.395, 9.695], [3.562, 2.389, 9.772], [2.081, 8.043, 5.528], [0.166, 2.857, 7.125], [4.703, 9.292, 6.118], [3.061, 3.918, 9.623], [6.062, 10.117, 6.63], [10.09, 9.16, 5.218], [7.326, 5.938, 12.781], [6.029, 2.026, 8.745], [0.151, 4.668, 12.774], [9.2, 10.286, 5.994], [0.794, 9.451, 9.414], [1.488, 3.794, 9.241], [0.842, 10.004, 10.925], [9.614, 5.577, 7.656], [10.007, 0.37, 11.296], [8.46, 4.006, 14.97], [9.707, 2.606, 9.511], [6.267, 6.156, 8.184], [1.577, 8.547, 15.191], [4.55, 5.86, 6.275], [2.242, 0.326, 11.08], [10.116, 6.56, 5.288], [7.469, 5.895, 5.968], [5.995, 3.833, 6.745], [8.076, 2.392, 7.203], [6.132, 0.54, 9.463], [3.56, 2.07, 12.384], [9.087, 5.544, 6.079], [8.433, 0.836, 11.48], [3.85, 4.76, 8.446], [0.911, 8.613, 11.751], [0.725, 6.181, 12.526], [7.565, 6.969, 10.332], [1.27, 7.083, 11.316], [6.465, 2.39, 7.227], [9.814, 4.444, 11.393], [0.633, 6.643, 9.844], [8.32, 9.455, 13.616], [6.386, 4.071, 21.12], [8.11, 0.21, 20.719], [4.659, -0.102, 22.908], [8.151, 1.16, 24.487], [10.435, 7.976, 17.418], [1.12, 5.522, 20.8], [1.509, 1.152, 17.808], [6.397, 2.311, 24.916], [3.119, 1.268, 21.038], [6.443, 7.972, 19.692], [9.897, 3.745, 23.384], [9.887, 1.328, 21.005], [4.659, 5.148, 22.902], [9.904, -0.131, 24.861], [1.148, -0.097, 22.903], [4.653, 6.407, 24.484], [9.768, 6.612, 20.864], [4.437, 3.205, 19.666], [9.907, 7.56, 24.914], [8.155, 7.876, 23.1], [4.656, 7.874, 23.095], [6.446, 9.317, 21.293], [6.62, 7.221, 16.757], [4.652, 1.16, 24.487], [1.467, 2.113, 19.603], [4.506, 5.052, 20.676], [0.437, 0.58, 16.0], [6.426, 2.817, 19.184], [10.21, 2.146, 17.676], [1.149, 1.16, 24.485], [0.945, 10.063, 19.028], [1.148, 2.627, 23.094], [1.15, 6.411, 24.48], [2.839, 9.236, 21.178], [8.465, 5.049, 16.329], [9.784, 2.788, 19.551], [6.408, -0.13, 24.858], [4.651, 2.622, 23.092], [2.901, 5.118, 24.846], [9.904, 8.997, 23.387], [8.147, 5.153, 22.903], [2.9, 3.741, 23.381], [8.149, 2.626, 23.096], [1.143, 5.151, 22.9], [4.764, 5.395, 13.145], [2.7, 3.96, 21.229], [4.85, 6.673, 19.409], [9.945, 8.156, 19.529], [2.993, 6.436, 21.155], [2.901, 7.558, 24.912], [8.137, 1.572, 19.226], [4.677, 0.047, 20.869], [9.948, 4.074, 21.255], [6.402, 5.118, 24.86], [8.136, 9.219, 19.333], [6.401, 7.56, 24.917], [3.182, 7.827, 19.666], [6.407, 8.993, 23.389], [8.159, -0.098, 22.905], [1.205, 0.363, 20.875], [8.129, 5.373, 20.802], [6.4, 3.745, 23.386], [6.212, 1.279, 20.63], [9.899, 2.312, 24.914], [2.901, -0.132, 24.854], [8.153, 6.408, 24.488], [2.9, 2.309, 24.912], [5.61, 9.724, 16.426], [10.015, 9.321, 21.188], [1.154, 7.877, 23.09], [9.898, 5.119, 24.856], [2.904, 8.993, 23.387], [1.801, 4.616, 17.755], [2.921, 7.027, 11.309], [2.668, 8.017, 17.601], [2.972, 5.198, 18.75], [4.761, 9.222, 19.356], [6.638, 8.627, 16.005], [2.084, 0.398, 13.851], [7.629, 8.998, 14.944], [8.906, 2.524, 15.371], [1.469, 5.831, 16.468], [7.345, 5.803, 17.412], [1.375, 7.569, 16.676], [4.835, 0.721, 16.515], [8.024, 6.637, 18.9], [3.409, 1.296, 13.769], [6.949, 4.065, 14.461], [3.032, 2.679, 20.322], [6.362, 5.056, 13.52], [0.504, 4.563, 18.947], [8.192, 4.037, 19.262], [1.384, 3.648, 12.953], [6.667, 6.691, 21.14], [9.79, 1.805, 16.268], [4.453, 6.204, 11.711], [9.643, 4.635, 14.032], [9.955, 9.687, 13.882], [6.19, 4.707, 17.883], [1.237, 7.222, 19.604], [5.753, 1.787, 17.502], [2.708, 3.509, 12.278], [2.194, 3.104, 17.156], [3.322, 0.476, 17.334], [0.908, 10.058, 14.678]]}, "run_times": ["melt and quench of 2 cells with the learned potential PET-MAD, 64 runs (177 atoms): 2,160 to 5,797 s each on 4 vCPUs (AMD EPYC, Intel Xeon).", "r²SCAN relaxation, 128 runs (177 atoms): 133 to 955 s each on 16 vCPUs (AMD EPYC, Intel Xeon).", "HSE06 single point, 4 runs (177 atoms): 702 to 1,275 s each on 16 vCPUs (AMD EPYC, Intel Xeon)."]}